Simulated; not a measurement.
{"formula": "ZrNiP2", "space_group": "P4/nmm", "property": "shifts of the vibrations at Γ with pressure", "method": {"name": "harmonic modes at Γ, from force constants by perturbation theory in r²SCAN, in cells with 2% less and more volume, with the shape and atoms relaxed", "program": "The DFT code, with our own scripts for the modes and their slopes", "known_error": "In our only test on a metal, Sb, the slope was nearly twice the measured one, while in 14 insulators without moments, half of 62 measured slopes, all under 10 cm⁻¹ per GPa, were met within 0.4."}, "notes": ["A Grüneisen parameter is −d ln ν/d ln V, and a slope is that times the frequency over the bulk modulus, both at zero pressure and 0 K.", "In our tests, two codes' Grüneisen parameters differed by up to 0.15 for lines above 170 cm⁻¹, and mostly by up to 0.4 for those from 90 to 150, and none under 90 was compared. For a line near 90 cm⁻¹ that pressure softens fast, they were −5.9 and −4.4.", "In our tests on 20 non-magnetic metals in r²SCAN, 1.5 times the k-points along each axis changed the highest line's Grüneisen parameter by 3% or less in 18, and by 10 and 14% in the other two.", "The k-points can move a metal's low modes far: in our tests a denser mesh raised one by half in one metal, and made a large imaginary one real in another."], "caution": "Some of these results are doubtful; see the notes after them.", "values": {"highest_mode_slope_cm-1_per_GPa": 4.0, "highest_mode_gruneisen_parameter": 1.79, "least_gruneisen_parameter_of_modes_from_50_cm-1": 1.14, "modes": [{"frequency_cm-1": 97, "symmetry": "Eg", "allowed_in": "Raman", "gruneisen_parameter": 2.4, "slope_cm-1_per_GPa": 1.4, "kinetic_energy_and_motion": "Zr 85%"}, {"frequency_cm-1": 133, "symmetry": "Eu", "allowed_in": "infrared", "gruneisen_parameter": 2.5, "slope_cm-1_per_GPa": 2.0, "kinetic_energy_and_motion": "Ni 56%, Zr 23%, P 21%"}, {"frequency_cm-1": 144, "symmetry": "B1g", "allowed_in": "Raman", "gruneisen_parameter": 2.0, "slope_cm-1_per_GPa": 1.8, "kinetic_energy_and_motion": "Ni 100%; stretches Ni–P"}, {"frequency_cm-1": 189, "symmetry": "A2u", "allowed_in": "infrared", "gruneisen_parameter": 1.77, "slope_cm-1_per_GPa": 2.1, "kinetic_energy_and_motion": "Ni 55%, Zr 31%"}, {"frequency_cm-1": 192, "symmetry": "A1g", "allowed_in": "Raman", "gruneisen_parameter": 2.06, "slope_cm-1_per_GPa": 2.5, "kinetic_energy_and_motion": "Zr 98%"}, {"frequency_cm-1": 193, "symmetry": "Eu", "allowed_in": "infrared", "gruneisen_parameter": 1.84, "slope_cm-1_per_GPa": 2.2, "kinetic_energy_and_motion": "P 69%, Zr 29%"}, {"frequency_cm-1": 232, "symmetry": "Eg", "allowed_in": "Raman", "gruneisen_parameter": 2.14, "slope_cm-1_per_GPa": 3.1, "kinetic_energy_and_motion": "P 50%, Ni 49%"}, {"frequency_cm-1": 244, "symmetry": "Eg", "allowed_in": "Raman", "gruneisen_parameter": 2.22, "slope_cm-1_per_GPa": 3.4, "kinetic_energy_and_motion": "P 64%, Ni 25%"}, {"frequency_cm-1": 291, "symmetry": "A2u", "allowed_in": "infrared", "gruneisen_parameter": 2.05, "slope_cm-1_per_GPa": 3.7, "kinetic_energy_and_motion": "P 70%, Zr 23%"}, {"frequency_cm-1": 323, "symmetry": "A2u", "allowed_in": "infrared", "gruneisen_parameter": 1.65, "slope_cm-1_per_GPa": 3.3, "kinetic_energy_and_motion": "P 86%; stretches Ni–P"}, {"frequency_cm-1": 338, "symmetry": "Eu", "allowed_in": "infrared", "gruneisen_parameter": 1.77, "slope_cm-1_per_GPa": 3.7, "kinetic_energy_and_motion": "P 80%; stretches Ni–P"}, {"frequency_cm-1": 338, "symmetry": "A1g", "allowed_in": "Raman", "gruneisen_parameter": 1.22, "slope_cm-1_per_GPa": 2.5, "kinetic_energy_and_motion": "P 98%; stretches Ni–P"}, {"frequency_cm-1": 349, "symmetry": "B1g", "allowed_in": "Raman", "gruneisen_parameter": 1.14, "slope_cm-1_per_GPa": 2.5, "kinetic_energy_and_motion": "P 100%"}, {"frequency_cm-1": 357, "symmetry": "Eg", "allowed_in": "Raman", "gruneisen_parameter": 1.79, "slope_cm-1_per_GPa": 4.0, "kinetic_energy_and_motion": "P 72%, Ni 24%; stretches Ni–P"}], "bulk_modulus_GPa": 161, "percent_change_of_axes_for_1_percent_of_volume": {"a": 0.34, "c": 0.31}}, "structure": {"origin_choice": 2, "cell": {"a": 3.597, "c": 8.942}, "sites": [["Zr", "2c", 0.25, 0.25, 0.2695], ["Ni", "2a", 0.75, 0.25, 0], ["P", "2b", 0.75, 0.25, 0.5], ["P", "2c", 0.25, 0.25, 0.8469]], "relaxed_in": "r²SCAN", "starting_structure": "a calculated one from the Materials Project"}, "ground_state": {"method": "r²SCAN", "program": "dft", "energy_above_hull_meV_per_atom": 25, "magnetic_order": "none"}, "notes_on_the_results": {"notes": ["If it's really a metal, free electrons largely hide the infrared lines.", "A separate calculation of its harmonic spectrum, by frozen waves, found no imaginary mode at its own wavevectors."]}, "run_times": {"this_property": ["r²SCAN relaxation in a fixed cell, 5 runs (8 atoms, 768 k-points): from 6 s (1 step) to 13 s (4 steps) on 16 vCPUs (AMD EPYC), summing to 49 s.", "r²SCAN DFPT Γ-point phonons with their ground state, 3 runs (8 atoms, 768 k-points): 3.8 to 4.9 min each on 16 vCPUs (AMD EPYC), summing to 13 min.", "Together these used 3.6 vCPU-hours."]}}